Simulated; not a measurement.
{"formula": "Sr2IrSn2", "space_group": "C2/m", "property": "Mössbauer parameters", "of": {"nucleus": "119Sn"}, "method": {"name": "r²SCAN", "program": "dft", "known_error": "In our tests its isomer shifts missed 27 measured ones by 0.12 mm/s on average, and its splittings were typically a quarter off, and too large for tin(II)."}, "notes": ["The parameters are for atoms at rest. Velocities are for the γ ray of 23.87 keV. The splitting has the sign of eQVzz, for the excited level's tabulated quadrupole moment Q of −132 mb (Stone, IAEA, INDC(NDS)-0833, 2021). A site's number counts its element's sites in the structure's order.", "The isomer shift is against CaSnO₃ or SnO₂, from the density at the nucleus by a straight line that is fitted to the measured shifts of 27 sites. How well it ranks similar crystals hasn't been tested.", "Spin–orbit coupling is left out, which can move the gradients at and beside Ir and Sn. In our tests it moved some heavy elements' by next to nothing, and Bi's in Bi₂Se₃ by over half."], "structure": {"cell": {"a": 11.796, "b": 4.713, "c": 11.554, "beta": 116.97}, "sites": [["Sr", "4i", 0.0075, 0, 0.1657], ["Sr", "4i", 0.1882, 0, 0.6134], ["Ir", "4i", 0.2844, 0, 0.1611], ["Sn", "4i", 0.3172, 0, 0.94], ["Sn", "4i", 0.49, 0, 0.6252]], "relaxed_in": "r²SCAN", "starting_structure": "a calculated one from the Alexandria database"}, "values": {"sites": {"Sn1": {"isomer_shift_mm_per_s": 1.87, "quadrupole_splitting_mm_per_s": 1.37, "Vzz_1e21_V_per_m2": -15.6, "asymmetry": 0.63, "Vzz_axis": "along b"}, "Sn2": {"isomer_shift_mm_per_s": 1.92, "quadrupole_splitting_mm_per_s": -1.18, "Vzz_1e21_V_per_m2": 14.1, "asymmetry": 0.26, "Vzz_axis": "along c (towards a neighbouring Sn)"}}, "mean_isomer_shift_mm_per_s": 1.9}, "ground_state": {"method": "r²SCAN", "program": "dft", "energy_above_hull_meV_per_atom": 29, "magnetic_order": "none"}, "notes_on_the_results": {"notes": ["By Löwdin's projections, Sn1's valence shell holds 1.37 s and 2.74 p electrons, of which the p orbital along the axis of Vzz holds 0.98 electrons, and the two across it 0.88 each on average; Sn2's valence shell holds 1.33 s and 3.02 p electrons, of which the p orbital along the axis of Vzz holds 0.87 electrons, and the two across it 1.08 each on average. These counts move charge from anions to cations, so they compare only between sites with like neighbours, and to about 0.03 electron. In our tests such counts followed large changes of a gradient, but not always those of about 10%. In a few test crystals an s electron was worth about +3.6 mm/s of shift, and a p electron −0.4."]}, "run_times": {"this_property": ["r²SCAN single point with electric field gradients, 2 runs (10 atoms): 23 s (800 k-points) and 36 s (1,512 k-points) on 16 vCPUs (AMD EPYC).", "r²SCAN single point (10 atoms, 384 k-points): 33 s on 16 vCPUs (Intel Xeon).", "Together these used 25 vCPU-minutes."]}}